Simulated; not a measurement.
{"formula": "Mn3Cr(PO4)6", "space_group": "R3", "property": "magnetic ground state among collinear orders", "method": {"name": "r²SCAN", "program": "dft", "known_error": "On insulators without a U in our tests, it told rightly whether a magnet has a net moment or is an antiferromagnet in 124 of 135, missed measured ordered moments by 0.4 μB on average, and gave an order to 9 of 22 that really have none. Its competing phases and elements may have used any of our builds. Put on one zero, their energies agreed within 0.13 meV per atom in nine of ten, but about one magnetic run in fifty ended in another state."}, "notes": ["The moments are spins alone, and a site's is that within a sphere whose radius is about 0.4 of its atom's shortest bond.", "A label such as Mn1 counts that element's sites, in the structure's order."], "caution": "Some of these results are doubtful; see the notes after them.", "values": {"magnetic_order": "ferrimagnetic", "kind_of_order_is_decided_in_this_method": true, "net_moment_μB_per_formula_unit": 3.0, "magnetisation_T": 0.087, "site_moments_μB": {"Mn1": 2.37, "Mn2": -2.46, "Mn3": 2.46, "Cr": 0.31}, "list_of_orders": [{"order": "the ground state's order (spins opposed in none of the Cr–Mn3 pairs at 4.55 Å, all of the Mn1–Mn2 pairs at 4.59 Å and all of the Mn2–Mn3 pairs at 4.75 Å)", "energy_meV_per_magnetic_atom": -3.9}, {"order": "spins opposed in none of the Cr–Mn3 pairs at 4.55 Å, none of the Mn1–Mn2 pairs at 4.59 Å and all of the Mn2–Mn3 pairs at 4.75 Å", "energy_meV_per_magnetic_atom": 0.0}, {"order": "parallel spins", "energy_meV_per_magnetic_atom": 0}, {"order": "spins opposed in all of the Cr–Mn3 pairs at 4.55 Å, all of the Mn1–Mn2 pairs at 4.59 Å and all of the Mn2–Mn3 pairs at 4.75 Å (0.2 μB on Cr)", "energy_meV_per_magnetic_atom": 0.9}]}, "structure": {"cell": {"a": 8.094, "c": 21.316}, "sites": [["Mn", "3a", 0, 0, 0], ["Mn", "3a", 0, 0, 0.2155], ["Mn", "3a", 0, 0, 0.508], ["Cr", "3a", 0, 0, 0.7214], ["P", "9b", 0.0003, 0.7219, 0.1116], ["P", "9b", 0.0019, 0.2857, 0.6092], ["O", "9b", 0.0004, 0.81, 0.0489], ["O", "9b", 0.0293, 0.1969, 0.9486], ["O", "9b", 0.0842, 0.2166, 0.5571], ["O", "9b", 0.0913, 0.2224, 0.2651], ["O", "9b", 0.1485, 0.4821, 0.3382], ["O", "9b", 0.1617, 0.6821, 0.437], ["O", "9b", 0.1974, 0.75, 0.1234], ["O", "9b", 0.2017, 0.7518, 0.8313]], "relaxed_in": "r²SCAN", "starting_structure": "a calculated one from the Alexandria database"}, "ground_state": {"method": "r²SCAN", "program": "dft", "energy_above_hull_meV_per_atom": 61}, "notes_on_the_results": {"notes": ["By their coarse meshes of k-points, the list's energies can be several meV off.", "In r²SCAN+U the crystal comes out ferromagnetic instead.", "Spins are parallel out to 4.55 Å, and opposed in all of the Mn1–Mn2 pairs at 4.59 Å and in all of the Mn2–Mn3 pairs at 4.75 Å.", "This is the lowest state found from 33 collinear starts. The list's distances and energies, per Mn or Cr atom, are from rougher runs with fewer k-points, on the structure relaxed from parallel spins. With the full k-points, and relaxed only where that promised a gain, this state lies 3.7 meV per Mn or Cr atom below parallel spins. Relaxing this order promised next to no gain, so its structure is the one to which the parallel start relaxed. The list leaves out further states, from 0.0 up.", "Without a U, the gap in r²SCAN of a compound with moments on an open d shell can be several times too narrow."]}}